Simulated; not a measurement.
{"material": "amorphous SiO₂/largely crystalline HfO₂ with an oxide layer of 50% Sc and 50% V", "family": "dipole layers between amorphous silica and largely crystalline hafnia", "design": {"dopant": "Sc", "codopant": "V", "share": 50}, "added_cations_1e14_per_cm2": {"Sc": 3.63, "V": 3.63}, "method": "Learned potentials made this structure. NEP89 quenched the two films, and PET-MAD relaxed them, and then, with every mass set to 25 u, melted the middle of the stack at 5000 K, held it at 3200 K for 4.5 ps, cooled it to 1400 K in 9 ps and then to 100 K, and relaxed it. r²SCAN at 500 eV (PAW, Γ point, dipole correction) then relaxed it for up to 12 steps, towards 0.12 eV/Å. Atoms tagged 0 stayed where the potentials put them, and those tagged 2 moved as one body. The undoped stacks' and crystalline oxides' values were calculated beforehand in the DFT code, with the same PAW files. A threshold shift is the vacuum step of a blank, which is the same stack with a layer of HfO₂, less this stack's.", "check_against_measurements": "This method missed its check: for six elements, differences between mean shifts were 0.32 V off, where 0.25 was allowed and predicting no change gives 0.44. That supports a large change's direction, and not its size. The other quantities are unchecked. Measured with Sc alone, in other stacks: −0.05 V for a whole film of its oxide, with fixed charge taken out (Adachi et al., ECS Transactions 11(4), 157, 2007). No measured shift was compared for V.", "limits": "There is no silicon channel, gate metal or fixed charge, and the layer was put at the interface by hand. The potentials have no explicit long-range electrostatics. PET-MAD's energies favour large dipoles more than r²SCAN's do, so it probably exaggerates differences between layers. The slab's free faces can set its gap. The melt's height is fixed by an assumed volume for each oxide, which the added thickness mostly repeats.", "note": "This is one small glass. Its step scatters from glass to glass by 0.6 to 1.2 V, depending on the layer, so only the mean of many is a prediction. A state's shares are as the DFT code divides it among the atoms, and another division would give other shares.", "zero_of_the_shifts": "The blank only adds HfO₂ to HfO₂, which should shift nothing, yet its vacuum step lies 0.26 ± 0.05 V from that of the stack with no layer, for an unknown cause. So the zero of these shifts is unsure by about that much, and those from the blank were mostly more negative than the measured ones. This layer's mean shift is negative from the blank and positive from the stack with no layer, so the calculation doesn't show which way it moves a threshold.", "threshold_shift_of_all_cells_V": {"mean": -0.174, "standard_error": 0.071, "cells": 126, "mean_from_the_stack_with_no_layer": 0.092}, "r2SCAN": {"vacuum_step_hafnia_less_silica_eV": -1.122, "slab_gap_eV": 1.921, "highest_filled_state_shares": {"O": 0.94, "Si": 0.0, "Hf": 0.03, "Sc": 0.03, "V": 0.0}, "lowest_empty_state_shares": {"O": 0.24, "Si": 0.0, "Hf": 0.03, "Sc": 0.0, "V": 0.72}, "threshold_shift_V": -0.292, "largest_force_left_eV_per_angstrom": 0.084, "dopants": {"Sc": {"effective_coordination_number": 5.01, "oxygen_bond_angstrom": 2.058, "share_of_its_oxygens_on_Si": 0.26, "share_of_its_oxygens_on_Hf": 0.53}, "V": {"effective_coordination_number": 3.87, "oxygen_bond_angstrom": 1.73, "share_of_its_oxygens_on_Si": 0.19, "share_of_its_oxygens_on_Hf": 0.5}}, "Si_O_Si_bridges": 44, "oxygens_on_one_Si": 8, "O_O_bonds": 0}, "structure_from_the_learned_potentials": {"cell_angstrom": [10.5, 10.5, 29.0], "elements": "O O O O O Si Si O Si Si Si O Si Si O O O Si O Si Si O O Si Si Si O O O O O Si O O O O O O O O Si O O O Si O O O O O O O O Si O O O Si Si O Si Si Si O Si O Si O O O O O Hf O O O Hf O Hf O O O O O O O Hf O O O Hf Hf O O O O Hf O O O O O O Hf Hf O Hf O Hf O O Hf O O Hf Hf O O Hf O Hf O Hf O Hf O Hf O O Hf O Hf O O Hf O O O O O O O Hf Hf Sc O V O O V O O Sc O O V O O Sc O O O Sc V O O O O", "tags": "101011000000111100101101001100010011001110100001010111001011010010110110211222221212112212212221212111111112222111222112211211122212121221211211111111111111111111111111", "positions_angstrom": [[9.95, 7.9, 11.082], [6.463, 9.793, 5.174], [8.61, 5.668, 12.328], [7.145, 3.904, 5.555], [7.11, 3.812, 11.458], [9.244, 0.8, 8.866], [5.062, 9.721, 6.012], [4.737, 3.018, 6.098], [2.286, 0.317, 6.092], [1.471, 7.931, 7.36], [6.609, 5.971, 8.447], [3.157, 4.156, 7.828], [2.244, 5.776, 11.883], [9.834, 4.582, 11.958], [1.127, 8.121, 8.941], [5.474, 3.488, 13.456], [5.326, 6.929, 8.072], [5.747, 4.28, 6.29], [2.349, 7.394, 11.833], [3.699, 2.698, 7.288], [0.272, 8.872, 10.105], [4.661, 3.065, 10.985], [3.79, 0.089, 5.456], [5.9, 2.878, 12.026], [8.681, 3.822, 6.123], [6.807, 9.943, 8.441], [9.7, 9.949, 9.577], [3.164, 9.666, 12.949], [4.597, 8.189, 5.902], [6.177, 4.528, 7.84], [0.676, 4.201, 8.467], [3.931, 1.997, 10.02], [8.748, 3.639, 7.742], [8.982, 10.395, 5.235], [9.328, 3.968, 18.085], [6.93, 6.001, 10.034], [1.889, 9.407, 6.803], [8.011, 6.479, 7.726], [9.759, 2.113, 9.639], [7.634, 0.84, 8.712], [2.156, 4.088, 9.155], [4.516, 2.015, 8.506], [9.59, 0.624, 14.467], [9.978, 0.842, 7.451], [9.97, 1.032, 5.835], [5.452, 10.163, 7.551], [8.366, 7.775, 5.412], [2.41, 2.606, 9.85], [2.732, 6.909, 7.108], [1.383, 9.689, 10.996], [0.962, 0.732, 5.227], [0.753, 8.797, 13.398], [4.235, 0.519, 10.653], [1.949, 8.902, 12.278], [9.45, 2.54, 5.476], [2.49, 1.681, 6.965], [6.086, 6.076, 12.556], [7.912, 9.303, 5.753], [5.678, 10.473, 11.244], [6.371, 9.604, 10.007], [9.066, 6.73, 6.467], [7.122, 5.427, 11.538], [4.341, 6.862, 6.763], [4.889, 5.607, 5.858], [4.505, 9.159, 13.71], [9.337, 5.275, 5.785], [9.773, 3.602, 9.015], [5.622, 9.529, 12.585], [0.046, 7.358, 6.797], [2.35, 5.182, 10.352], [9.578, 4.471, 10.376], [7.828, 9.237, 7.387], [9.553, 9.349, 22.286], [3.72, 5.817, 20.227], [4.31, 4.196, 18.276], [0.166, 0.6, 22.007], [6.885, 7.599, 23.377], [5.733, 2.349, 23.816], [4.294, 2.347, 22.297], [2.925, 9.341, 23.759], [9.479, 9.637, 20.18], [0.481, 5.85, 23.822], [1.536, 2.305, 20.099], [5.734, 5.853, 23.816], [4.11, 6.163, 16.209], [9.339, 2.351, 20.12], [6.886, 4.1, 23.382], [2.924, 5.844, 23.77], [3.935, 9.421, 20.166], [0.167, 4.098, 22.01], [9.55, 2.35, 22.289], [3.238, 7.615, 19.501], [2.888, 0.598, 21.811], [5.414, 4.097, 22.0], [2.925, 2.34, 23.775], [9.721, 6.029, 16.392], [9.552, 5.85, 22.285], [4.087, 2.295, 20.002], [0.482, 2.347, 23.826], [9.601, 0.626, 18.25], [4.508, 2.254, 16.352], [4.206, 0.463, 18.126], [6.418, 5.372, 15.626], [5.361, 2.314, 18.154], [10.418, 5.915, 18.301], [6.772, 2.351, 19.928], [5.01, 5.373, 14.049], [5.415, 7.596, 21.991], [4.296, 5.846, 22.296], [2.891, 7.585, 21.811], [8.172, 2.353, 23.754], [7.528, 7.227, 19.668], [6.966, 9.264, 19.653], [1.376, 9.602, 19.165], [1.634, 7.595, 23.396], [1.632, 4.094, 23.402], [8.141, 4.099, 21.797], [9.925, 3.273, 12.884], [5.62, 5.621, 17.594], [8.141, 0.604, 21.797], [6.882, 0.6, 23.38], [9.268, 5.808, 20.063], [2.779, 0.676, 19.616], [8.172, 9.35, 23.747], [2.901, 4.024, 19.7], [1.857, 1.39, 17.787], [7.928, 0.692, 19.654], [2.889, 4.087, 21.818], [0.482, 9.347, 23.823], [4.298, 9.346, 22.288], [6.728, 0.726, 18.002], [1.634, 0.595, 23.398], [6.793, 8.686, 16.68], [0.169, 7.6, 22.002], [7.896, 4.004, 19.665], [5.734, 9.349, 23.81], [8.173, 5.853, 23.749], [6.785, 3.826, 17.78], [8.143, 7.597, 21.795], [6.606, 5.508, 20.002], [3.652, 8.518, 17.513], [5.412, 0.599, 21.995], [0.294, 2.48, 18.538], [5.656, 9.39, 18.059], [9.813, 7.392, 12.936], [1.498, 0.039, 15.22], [9.691, 2.432, 14.504], [8.265, 3.065, 15.069], [4.29, 9.727, 15.248], [0.084, 9.75, 14.953], [2.016, 7.699, 15.535], [10.19, 9.27, 16.597], [3.25, 0.842, 16.326], [9.399, 7.911, 18.454], [3.238, 5.213, 12.99], [3.56, 7.815, 15.882], [9.102, 8.301, 14.504], [0.624, 5.543, 12.35], [8.193, 4.62, 16.405], [7.618, 6.315, 17.785], [4.506, 7.582, 14.145], [1.281, 4.325, 18.531], [8.564, 7.845, 16.411], [10.275, 9.521, 18.645], [5.376, 7.368, 18.778], [1.547, 6.937, 18.78], [6.412, 1.327, 11.822], [0.272, 2.802, 15.658]]}, "structure_after_r2SCAN": {"cell_angstrom": [10.5, 10.5, 29.0], "elements": "O O O O O Si Si O Si Si Si O Si Si O O O Si O Si Si O O Si Si Si O O O O O Si O O O O O O O O Si O O O Si O O O O O O O O Si O O O Si Si O Si Si Si O Si O Si O O O O O Hf O O O Hf O Hf O O O O O O O Hf O O O Hf Hf O O O O Hf O O O O O O Hf Hf O Hf O Hf O O Hf O O Hf Hf O O Hf O Hf O Hf O Hf O Hf O O Hf O Hf O O Hf O O O O O O O Hf Hf Sc O V O O V O O Sc O O V O O Sc O O O Sc V O O O O", "tags": "101011000000111100101101001100010011001110100001010111001011010010110110211222221212112212212221212111111112222111222112211211122212121221211211111111111111111111111111", "positions_angstrom": [[9.834, 7.804, 10.891], [6.463, 9.793, 5.174], [8.506, 5.526, 12.321], [7.145, 3.904, 5.555], [7.038, 3.703, 11.362], [9.213, 0.815, 8.85], [5.062, 9.721, 6.012], [4.737, 3.018, 6.098], [2.286, 0.317, 6.092], [1.471, 7.931, 7.36], [6.609, 5.971, 8.447], [3.157, 4.156, 7.828], [2.136, 5.728, 11.803], [9.771, 4.52, 11.881], [1.121, 8.118, 8.921], [5.39, 3.38, 13.379], [5.326, 6.929, 8.072], [5.747, 4.28, 6.29], [2.31, 7.334, 11.7], [3.699, 2.698, 7.288], [0.18, 8.842, 10.02], [4.576, 2.979, 10.969], [3.79, 0.089, 5.456], [5.839, 2.779, 11.967], [8.681, 3.822, 6.123], [6.807, 9.943, 8.441], [9.613, 9.934, 9.531], [3.075, 9.604, 12.819], [4.597, 8.189, 5.902], [6.177, 4.528, 7.84], [0.676, 4.201, 8.467], [3.874, 1.924, 9.986], [8.748, 3.639, 7.742], [8.982, 10.395, 5.235], [9.099, 3.853, 17.661], [6.935, 5.969, 10.019], [1.889, 9.407, 6.803], [8.011, 6.479, 7.726], [9.763, 2.109, 9.632], [7.602, 0.863, 8.697], [2.147, 4.041, 9.127], [4.516, 2.015, 8.506], [9.334, 0.519, 14.09], [9.978, 0.842, 7.451], [9.97, 1.032, 5.835], [5.452, 10.163, 7.551], [8.366, 7.775, 5.412], [2.36, 2.54, 9.792], [2.732, 6.909, 7.108], [1.269, 9.658, 10.93], [0.962, 0.732, 5.227], [0.63, 8.641, 13.211], [4.188, 0.431, 10.574], [1.87, 8.82, 12.153], [9.45, 2.54, 5.476], [2.49, 1.681, 6.965], [5.946, 5.956, 12.43], [7.912, 9.303, 5.753], [5.629, 10.397, 11.18], [6.378, 9.549, 9.976], [9.066, 6.73, 6.467], [7.039, 5.313, 11.486], [4.341, 6.862, 6.763], [4.889, 5.607, 5.858], [4.407, 9.044, 13.565], [9.337, 5.275, 5.785], [9.772, 3.592, 8.99], [5.552, 9.419, 12.487], [0.046, 7.358, 6.797], [2.33, 5.135, 10.299], [9.491, 4.484, 10.308], [7.828, 9.237, 7.387], [9.3, 9.187, 21.817], [3.492, 5.655, 19.748], [4.1, 4.008, 17.856], [-0.088, 0.437, 21.538], [6.631, 7.437, 22.908], [5.48, 2.187, 23.347], [4.04, 2.185, 21.828], [2.672, 9.178, 23.29], [9.234, 9.481, 19.732], [0.227, 5.687, 23.353], [1.297, 2.16, 19.612], [5.48, 5.69, 23.347], [3.893, 5.952, 15.918], [9.104, 2.19, 19.634], [6.632, 3.938, 22.913], [2.67, 5.682, 23.301], [3.702, 9.274, 19.715], [-0.087, 3.935, 21.541], [9.297, 2.187, 21.82], [2.962, 7.463, 19.107], [2.634, 0.435, 21.342], [5.16, 3.935, 21.531], [2.671, 2.178, 23.306], [9.509, 5.904, 15.924], [9.298, 5.687, 21.816], [3.847, 2.133, 19.562], [0.228, 2.184, 23.357], [9.383, 0.465, 17.789], [4.286, 2.138, 15.913], [3.98, 0.325, 17.686], [6.256, 5.314, 15.353], [5.141, 2.15, 17.714], [10.17, 5.764, 17.868], [6.533, 2.177, 19.486], [4.831, 5.24, 13.894], [5.161, 7.433, 21.522], [4.043, 5.683, 21.827], [2.637, 7.423, 21.342], [7.919, 2.191, 23.285], [7.288, 7.103, 19.238], [6.736, 9.134, 19.187], [1.15, 9.433, 18.746], [1.38, 7.432, 22.926], [1.378, 3.932, 22.933], [7.888, 3.937, 21.328], [9.957, 3.175, 12.729], [5.44, 5.459, 17.318], [7.887, 0.441, 21.328], [6.628, 0.438, 22.911], [9.03, 5.655, 19.632], [2.542, 0.524, 19.161], [7.919, 9.188, 23.278], [2.658, 3.856, 19.235], [1.639, 1.218, 17.345], [7.691, 0.533, 19.185], [2.635, 3.925, 21.349], [0.229, 9.185, 23.354], [4.044, 9.183, 21.819], [6.511, 0.567, 17.522], [1.38, 0.433, 22.929], [6.552, 8.477, 16.247], [-0.084, 7.438, 21.532], [7.671, 3.833, 19.22], [5.48, 9.187, 23.34], [7.92, 5.691, 23.28], [6.586, 3.65, 17.356], [7.89, 7.435, 21.325], [6.341, 5.336, 19.491], [3.378, 8.338, 17.179], [5.158, 0.437, 21.526], [0.064, 2.346, 18.026], [5.412, 9.245, 17.588], [9.65, 7.303, 12.731], [1.268, 0.005, 14.823], [9.504, 2.281, 14.257], [8.037, 2.932, 14.63], [4.171, 9.575, 15.096], [-0.133, 9.668, 14.608], [1.816, 7.46, 15.184], [10.05, 9.108, 16.219], [3.021, 0.739, 15.898], [9.161, 7.773, 18.024], [3.044, 5.082, 12.922], [3.34, 7.592, 15.591], [8.845, 8.316, 14.144], [0.518, 5.53, 12.239], [7.988, 4.488, 16.003], [7.468, 6.152, 17.399], [4.336, 7.456, 13.917], [1.055, 4.184, 18.049], [8.335, 7.698, 16.01], [10.053, 9.375, 18.213], [5.199, 7.252, 18.376], [1.274, 6.786, 18.4], [6.353, 1.236, 11.775], [-0.063, 2.582, 15.577]]}, "run_times": ["melt and quench of 2 cells with the learned potential PET-MAD, 64 runs (168 atoms): 1,994 to 5,073 s each on 4 vCPUs (AMD EPYC, Intel Xeon).", "r²SCAN relaxation, 128 runs (168 atoms): 128 to 999 s each on 16 vCPUs (AMD EPYC, Intel Xeon).", "HSE06 single point, 4 runs (168 atoms): 721 to 1,553 s each on 16 vCPUs (AMD EPYC, Intel Xeon)."]}